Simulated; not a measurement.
{"formula": "C16H15NO4", "space_group": "P-1", "property": "relaxed structure and formation energy", "method": {"name": "r²SCAN+rVV10", "program": "dft", "known_error": "On molecular and organic crystals with hydrogen in our tests, none with a Hubbard U, it put 14 formation energies 0.1 eV per atom below their measured enthalpies, and made volumes 5% too small, on average. Its competing phases and elements may have used any of our builds. Put on one zero, their energies agreed within 0.13 meV per atom in nine of ten, but about one magnetic run in fifty ended in another state."}, "notes": ["The hull is built from a list of measured and predicted phases of these elements, in the same method. Most of those were relaxed by a learned potential and then loosely by DFT, which in a few left the potential's cell as it was.", "The formation energy leaves out zero-point energy, which matters with so much hydrogen.", "The cohesive energy is relative to free atoms, and not to free molecules.", "An organic compound can lie far above the hull and still keep, since its bonds change only over high barriers.", "The groups are judged by their atoms' distances, and leave out bonds to metals.", "A label such as C1 counts that element's sites, in the structure's order.", "The formation energy is relative to graphite, H₂ molecules, O₂ molecules and N₂ molecules.", "Our list of phases has no other structure of this formula, so none was compared.", "In a crystal of molecules, the gap in r²SCAN+rVV10 was typically 35 to 45% narrower than by G₀W₀ in our tests."], "values": {"formation_energy_eV_per_atom": -0.24, "energy_above_hull_meV_per_atom": 194, "cohesive_energy_eV_per_atom": 5.09, "band_gap_eV": 2.0, "gap_is_direct": false, "least_direct_gap_eV": 2.11, "density_g_per_cm3": 1.49, "volume_Å3_per_atom": 8.81, "magnetic_order": "none", "covalent_groups_of_non_metals_per_formula_unit": {"C16H15NO4": 1}, "dimensions_of_bonding": 0, "is_polar": false, "nearest_neighbours_Å": {"H–O": 1.02, "C–H": 1.08, "C–O": 1.24, "C–N": 1.29, "C–C": 1.38}, "neighbours": {"C1 and C9": "1 O at 1.33 to 1.35 Å and 2 C at 1.39 to 1.42 Å", "C2, C3, C4, C5, C7, C8 and C11": "1 H at 1.08 Å and 2 C at 1.38 to 1.41 Å (C–C–C 119 to 121°)", "C6 and C14": "3 C at 1.39 to 1.47 Å", "C10": "1 N at 1.40 Å and 2 C at 1.40 Å", "C12": "2 O at 1.24 and 1.31 Å (123° apart) and 1 C at 1.47 Å", "C13": "2 H at 1.10 Å (108° apart), 1 O at 1.43 Å and 1 C at 1.51 Å (O–C–C 108°)", "C15": "3 H at 1.09 Å and 1 C at 1.51 Å", "C16": "1 H at 1.10 Å, 1 N at 1.29 Å and 1 C at 1.44 Å (N–C–C 121°)", "H1, H2, H3, H4, H5, H6, H7, H8, H9, H10, H12, H13 and H15": "1 C at 1.08 to 1.10 Å", "H11": "1 O at 1.02 Å, facing 1 N at 1.59 Å (O–H···N 151°)", "H14": "1 O at 1.02 Å, facing 1 O at 1.57 Å (O–H···O 174°)", "O1": "2 C at 1.35 and 1.43 Å (117° apart)", "O2 and O4": "1 H at 1.02 Å and 1 C at 1.31 to 1.33 Å", "O3": "1 C at 1.24 Å", "N": "2 C at 1.29 and 1.40 Å (124° apart)"}, "lowest_mixture_of_other_formulas": [{"formula": "C", "share_of_atoms": 0.417}, {"formula": "H2O", "space_group": "R-3", "share_of_atoms": 0.25, "formation_energy_eV_per_atom": -1.067, "structure_is_from": "the Materials Project"}, {"formula": "NH3·H2O", "space_group": "Pbca", "share_of_atoms": 0.194, "formation_energy_eV_per_atom": -0.675}, {"formula": "CH4", "space_group": "I-43m", "share_of_atoms": 0.139, "formation_energy_eV_per_atom": -0.258, "structure_is_from": "the Materials Project"}], "energy_above_that_mixture_meV_per_atom": 194}, "structure": {"cell": {"a": 4.923, "b": 7.044, "c": 19.186, "alpha": 97.25, "beta": 95.26, "gamma": 104.27}, "sites": [["C", "2i", 0.0035, 0.0402, 0.3611], ["C", "2i", 0.0261, 0.4387, 0.8859], ["C", "2i", 0.0639, 0.1571, 0.6287], ["C", "2i", 0.0608, 0.8284, 0.8644], ["C", "2i", 0.0613, 0.7062, 0.3362], ["C", "2i", 0.111, 0.2577, 0.0881], ["C", "2i", 0.1298, 0.453, 0.0774], ["C", "2i", 0.1984, 0.5243, 0.8389], ["C", "2i", 0.1987, 0.1037, 0.3138], ["C", "2i", 0.2195, 0.7197, 0.8277], ["C", "2i", 0.2516, 0.7668, 0.2899], ["C", "2i", 0.2748, 0.1404, 0.0492], ["C", "2i", 0.2909, 0.8723, 0.5557], ["C", "2i", 0.3219, 0.9649, 0.2776], ["C", "2i", 0.3849, 0.6923, 0.528], ["C", "2i", 0.4793, 0.9731, 0.7708], ["H", "2i", -0.0122, 0.7122, 0.1056], ["H", "2i", 0.0079, 0.5533, 0.3452], ["H", "2i", 0.0658, 0.9787, 0.8565], ["H", "2i", 0.2169, 0.2076, 0.5936], ["H", "2i", 0.1806, 0.9254, 0.5129], ["H", "2i", 0.212, 0.5787, 0.4958], ["H", "2i", 0.2659, 0.517, 0.0406], ["H", "2i", 0.3214, 0.4417, 0.8096], ["H", "2i", 0.3492, 0.6622, 0.2624], ["H", "2i", 0.4008, 0.0887, 0.7997], ["H", "2i", 0.4104, 0.3056, 0.2708], ["H", "2i", 0.471, 0.9936, 0.5813], ["H", "2i", 0.4706, 0.6302, 0.5716], ["H", "2i", 0.4664, 0.8565, 0.0203], ["H", "2i", 0.4486, 0.266, 0.5053], ["O", "2i", 0.1017, 0.8164, 0.6064], ["O", "2i", 0.2641, 0.2939, 0.3055], ["O", "2i", 0.2748, 0.9705, 0.0595], ["O", "2i", 0.4177, 0.2292, 0.0026], ["N", "2i", 0.4038, 0.7898, 0.78]], "relaxed_in": "r²SCAN+rVV10", "before_relaxation": {"source": "a measured one from the Crystallography Open Database", "space_group": "P-1", "cell": {"a": 5.031, "b": 7.185, "c": 19.686, "alpha": 94.96, "beta": 93.31, "gamma": 102.3}, "sites": [["C", "2i", 0.0053, 0.0374, 0.3579], ["C", "2i", 0.0127, 0.4468, 0.8854], ["C", "2i", 0.0568, 0.1515, 0.6313], ["C", "2i", 0.0624, 0.8274, 0.8663], ["C", "2i", 0.0696, 0.7176, 0.3345], ["C", "2i", 0.1137, 0.2565, 0.0877], ["C", "2i", 0.138, 0.4478, 0.0782], ["C", "2i", 0.1869, 0.5305, 0.8396], ["C", "2i", 0.1972, 0.1025, 0.3111], ["C", "2i", 0.2152, 0.7212, 0.8299], ["C", "2i", 0.2575, 0.7792, 0.2885], ["C", "2i", 0.2756, 0.1401, 0.0488], ["C", "2i", 0.2861, 0.8715, 0.5593], ["C", "2i", 0.3239, 0.9707, 0.2762], ["C", "2i", 0.3758, 0.6926, 0.534], ["C", "2i", 0.4739, 0.9639, 0.7716], ["H", "2i", 0.0024, 0.6818, 0.1084], ["H", "2i", 0.0275, 0.5894, 0.3426], ["H", "2i", 0.0774, 0.9559, 0.8599], ["H", "2i", 0.1851, 0.1933, 0.6006], ["H", "2i", 0.1947, 0.9196, 0.5221], ["H", "2i", 0.2201, 0.5979, 0.5142], ["H", "2i", 0.2556, 0.5044, 0.0474], ["H", "2i", 0.2868, 0.4571, 0.8149], ["H", "2i", 0.341, 0.6916, 0.2654], ["H", "2i", 0.3926, 0.0525, 0.7949], ["H", "2i", 0.4185, 0.3231, 0.2771], ["H", "2i", 0.4426, 0.97, 0.5781], ["H", "2i", 0.4603, 0.6441, 0.5717], ["H", "2i", 0.4692, 0.8568, 0.0191], ["H", "2i", 0.4957, 0.2783, 0.4998], ["O", "2i", 0.1037, 0.8213, 0.6109], ["O", "2i", 0.254, 0.2896, 0.3024], ["O", "2i", 0.2718, 0.9721, 0.06], ["O", "2i", 0.4217, 0.2246, 0.0041], ["N", "2i", 0.4061, 0.7889, 0.7824]]}}, "measured": ["Measured at an unlisted temperature: a = 5.031 Å, b = 7.185 Å, c = 19.686 Å, α = 94.96°, β = 93.31° and γ = 102.30° (Kargar et al., Acta Crystallographica E, 2012; COD 2234412). The relaxed volume is 8.1% smaller. In the measured cell, the relaxed fractional coordinates put every atom but H within 0.13 Å of its measured place, and every H within 0.38 Å. A measured place of H is often rough, above all where it was found with X-rays, which hardly see H and put it too near the atom that it is bonded to."], "notes_on_the_results": {"notes": ["DFT reaches this structure both by itself and after a learned potential has taken the relaxation's first steps. No distortion of lower symmetry was looked for, except any that an order of spins or orbitals brings, so the crystal may be unstable against one.", "Its volume ends 8% smaller than in the measured structure from which it began. The calculation leaves out thermal and zero-point expansion.", "The strongest bonds, judged by their lengths, form separate C₁₆H₁₅O₄N groups, and the shortest contact between those is H–O at 1.57 Å. Between atoms other than H it is O–O at 2.58 Å.", "No moments survive from a start with parallel spins.", "The band gap is indirect, from a point near k = (0.3, −0.54, 0.22) to the zone-boundary point k = (0, 0, 0.5). The least direct gap lies at a point near k = (0.01, −0.12, 0.33). Here k is in the reciprocal axes of the conventional cell."]}, "run_times": {"relaxation_and_ground_state": ["The learned potential PET-MAD, first guess at the structure, which DFT may not use (72 atoms): 30 s on 4 vCPUs (Intel Xeon).", "r²SCAN+rVV10 single point, 2 runs (72 atoms, 18 k-points, spin-polarised): 29 to 33 s each on 16 vCPUs (Intel Xeon).", "r²SCAN+rVV10 relaxation, 5 runs (72 atoms): from 21 s (18 k-points, 2 steps) to 1.8 min (18 k-points, 16 steps) on 16 vCPUs (Intel Xeon), summing to 4.4 min.", "r²SCAN+rVV10 single point with band energies, 2 runs (72 atoms, 18 k-points): 33 s (bands at 37 k-points) and 43 s (bands at 81 k-points) on 16 vCPUs (Intel Xeon).", "Together these used 1.8 vCPU-hours."]}}